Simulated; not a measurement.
{"material": "amorphous Al₀.₉Ga₀.₁O₁.₀₉N₀.₂₇ on GaN", "family": "amorphous insulators on GaN and silicon carbide", "design": {"channel": "GaN", "host": "Al", "guest": "Ga", "share": 0.1, "nitrogen": 0.2}, "what": "one cell of amorphous Al₀.₉Ga₀.₁O₁.₀₉N₀.₂₇", "formula": "Al47Ga5N14O57", "method": "Quenched from the melt with the learned potential PET-MAD, which also gave the vibrations, and relaxed with its cell in r²SCAN (our DFT code). The gap with vibrations is from one snapshot, so its difference from the gap at rest is noisy. A gap is at Γ. It passes over one filled level for every 20 anions, and up to as many empty ones that are spread over fewer than ten atoms. The optical permittivity is from r²SCAN in VASP.", "check_against_measurements": {"summary": "Barriers for holes were compared with 18 photoemission values from three groups, mostly of simple oxides on GaN. A change of insulator within one group's values was 0.63 eV off, against 1.03 eV for predicting no change, but among the metal oxides alone it was hardly better than predicting no change. Barriers for electrons failed the same check (1.6 eV off, no better than no change), and oxynitrides, the interface's own dipole and the other properties are unchecked.", "properties": {"barrier for holes": {"bar": "missed, with an error in a change of 0.63 eV, where 0.5 was allowed and predicting no change gives 1.03", "least_change_taken_as_resolved": "0.65 eV"}}, "failed": {"barrier for electrons": "an error in a change of 1.63 eV, against a bar of 0.50 and 1.60 for predicting no change"}}, "known_limit": "Against 12 measured cases on GaN and SiC, ten of this method's conduction edges were within about 0.8 eV, as often high as low. MgO's was about 3 eV too low, and that of an oxide of Al and Ti 1.5 eV too high. So a change in the barrier for electrons between insulators was no better than predicting none.", "caveats": ["By our own rule, a cell is partly crystallised if its cations' strongest Bragg peak is over half a perfect crystal's. Glassy ones have 0.15 to 0.4 of it, and some lie between.", "The hybrid's gaps of these glasses can miss those of real films by about 2 eV either way. Silica's is 9.9 eV against a measured 8.9 (Afanas'ev and Stesmans, 2000), and MgO's barriers on GaN are 2.3 eV for holes and 0.1 for electrons, against a measured 1.2 and 2.8 (Supardan and colleagues, 2019)."], "quench_ps": 14.4, "partly_crystallised": false, "gap_ev": {"r2scan": 3.352, "hse06": 4.221, "dielectric_dependent_pbe0": 5.63, "dielectric_dependent_pbe0_with_vibrations": 5.294}, "cations": {"Al": {"anions_around": 4.277, "median_bond_angstrom": 1.814}, "Ga": {"anions_around": 4.2, "median_bond_angstrom": 1.905}}, "largest_force_left_ev_angstrom": 0.044, "structure_from_learned_potential": {"lattice_angstrom": [[11.271, 0.0, 0.0], [0.0, 11.271, 0.0], [0.0, 0.0, 11.271]], "sites_fractional": [["Al", 0.7639, 0.0864, 0.3998], ["O", 0.212, 0.1818, 0.652], ["O", 0.2755, 0.7721, 0.3189], ["O", 0.8996, 0.01, 0.3496], ["Al", 0.1403, 0.3213, 0.7115], ["Al", 0.8649, 0.9413, 0.0084], ["O", 0.5669, 0.0773, 0.1073], ["Al", 0.3666, 0.1934, 0.6279], ["Al", 0.0074, 0.0509, 0.2387], ["Al", 0.4961, 0.2397, 0.3856], ["Al", 0.2981, 0.4343, 0.8706], ["O", 0.7897, 0.6553, 0.9082], ["O", 0.5911, 0.1664, 0.8785], ["O", 0.5558, 0.5069, 0.0907], ["Ga", 0.4996, 0.4097, 0.5764], ["Al", 0.7126, 0.8135, 0.3651], ["Al", 0.5411, 0.7235, 0.2], ["O", 0.0043, 0.2503, 0.7297], ["Al", 0.1901, 0.8806, 0.3983], ["Al", 0.2404, 0.3841, 0.4656], ["N", 0.9611, 0.8582, 0.9019], ["Al", 0.0853, 0.9393, 0.9831], ["O", 0.9342, 0.3994, 0.3646], ["O", 0.1523, 0.0041, 0.3013], ["O", 0.8059, 0.0897, 0.0142], ["O", 0.4026, 0.1117, 0.3246], ["O", 0.585, 0.8576, 0.2793], ["Ga", 0.3485, 0.6646, 0.6332], ["O", 0.9656, 0.6092, 0.7417], ["O", 0.4204, 0.2503, 0.7614], ["Ga", 0.9529, 0.6835, 0.9025], ["O", 0.3358, 0.0995, 0.9233], ["O", 0.0757, 0.6017, 0.2858], ["Al", 0.153, 0.0421, 0.6083], ["O", 0.2104, 0.4672, 0.7401], ["O", 0.0489, 0.555, 0.9662], ["O", 0.9365, 0.7033, 0.0946], ["N", 0.3816, 0.3005, 0.5063], ["O", 0.7382, 0.9404, 0.4611], ["Al", 0.3674, 0.9659, 0.0014], ["Al", 0.4614, 0.4735, 0.2127], ["N", 0.6249, 0.1254, 0.3295], ["N", 0.3683, 0.9467, 0.1637], ["Al", 0.9826, 0.6812, 0.382], ["Al", 0.6966, 0.4427, 0.0489], ["Al", 0.816, 0.6494, 0.1728], ["Ga", 0.6147, 0.2167, 0.19], ["Al", 0.9625, 0.1694, 0.8594], ["Al", 0.5068, 0.815, 0.8102], ["Al", 0.3686, 0.6624, 0.3932], ["O", 0.7219, 0.6199, 0.6743], ["O", 0.2531, 0.9522, 0.5242], ["O", 0.6177, 0.3364, 0.6811], ["N", 0.8807, 0.8361, 0.6231], ["O", 0.7881, 0.1705, 0.5307], ["Al", 0.6809, 0.5776, 0.8172], ["O", 0.717, 0.292, 0.0929], ["O", 0.8061, 0.504, 0.1344], ["Al", 0.2103, 0.1797, 0.976], ["Al", 0.9379, 0.9278, 0.4858], ["O", 0.0749, 0.4337, 0.1452], ["N", 0.5837, 0.8442, 0.6716], ["O", 0.4268, 0.0488, 0.6619], ["O", 0.4264, 0.7199, 0.0961], ["Al", 0.2003, 0.4871, 0.2637], ["Al", 0.4651, 0.5752, 0.9747], ["O", 0.3139, 0.582, 0.931], ["Al", 0.2185, 0.697, 0.9597], ["Al", 0.5596, 0.3246, 0.8274], ["N", 0.5628, 0.6805, 0.8898], ["O", 0.043, 0.8239, 0.4236], ["O", 0.3179, 0.4902, 0.167], ["O", 0.9427, 0.5975, 0.5083], ["Al", 0.0234, 0.3291, 0.2656], ["O", 0.4981, 0.9519, 0.9016], ["Al", 0.648, 0.0501, 0.9737], ["O", 0.1099, 0.3877, 0.56], ["Al", 0.1209, 0.5977, 0.7111], ["Al", 0.7207, 0.8596, 0.5966], ["N", 0.4338, 0.7549, 0.5063], ["Al", 0.5125, 0.0076, 0.2478], ["Al", 0.0594, 0.3964, 0.9887], ["O", 0.6897, 0.7291, 0.49], ["O", 0.6776, 0.4358, 0.8904], ["Al", 0.6831, 0.7469, 0.976], ["O", 0.1432, 0.7059, 0.8249], ["Al", 0.0527, 0.6036, 0.1252], ["Al", 0.9082, 0.1598, 0.6365], ["O", 0.192, 0.6605, 0.5919], ["Al", 0.8603, 0.2218, 0.0835], ["N", 0.873, 0.0689, 0.7673], ["Al", 0.4205, 0.8921, 0.6027], ["O", 0.2869, 0.5248, 0.4018], ["O", 0.6799, 0.7138, 0.1293], ["O", 0.1808, 0.6997, 0.1091], ["O", 0.5007, 0.3259, 0.2483], ["Al", 0.2807, 0.0727, 0.2317], ["O", 0.6073, 0.3428, 0.4592], ["O", 0.0831, 0.0903, 0.9308], ["Al", 0.5744, 0.6852, 0.5871], ["O", 0.839, 0.7264, 0.312], ["O", 0.7144, 0.8987, 0.9811], ["O", 0.1066, 0.9452, 0.7217], ["N", 0.1822, 0.3236, 0.9068], ["Al", 0.9612, 0.4352, 0.5075], ["O", 0.9893, 0.9566, 0.1114], ["O", 0.1706, 0.3444, 0.3306], ["N", 0.4804, 0.558, 0.6395], ["Al", 0.8682, 0.6639, 0.6318], ["O", 0.0079, 0.06, 0.5487], ["O", 0.2173, 0.1608, 0.1267], ["Al", 0.456, 0.1019, 0.8187], ["O", 0.4912, 0.6105, 0.2993], ["Ga", 0.218, 0.8516, 0.79], ["O", 0.9383, 0.2923, 0.9644], ["Al", 0.7209, 0.3144, 0.5637], ["O", 0.8547, 0.3768, 0.6001], ["Al", 0.9446, 0.9251, 0.7518], ["Al", 0.3002, 0.7939, 0.1624], ["N", 0.2353, 0.8711, 0.9631], ["O", 0.4528, 0.4244, 0.8968], ["N", 0.9576, 0.1984, 0.2048], ["N", 0.3617, 0.8066, 0.735]]}, "structure_after_r2scan": {"lattice_angstrom": [[11.192, 0.26, -0.173], [0.26, 10.803, -0.207], [-0.173, -0.207, 11.838]], "sites_fractional": [["Al", 0.762, 0.08, 0.3998], ["O", 0.2126, 0.1766, 0.6443], ["O", 0.2837, 0.7747, 0.3146], ["O", 0.9024, 0.0147, 0.3517], ["Al", 0.1379, 0.3212, 0.6813], ["Al", 0.8742, 0.9132, 0.0305], ["O", 0.5723, 0.0742, 0.1081], ["Al", 0.3678, 0.1891, 0.6275], ["Al", 0.006, 0.0543, 0.2439], ["Al", 0.4961, 0.2398, 0.3816], ["Al", 0.2976, 0.4275, 0.8737], ["O", 0.7951, 0.6508, 0.9014], ["O", 0.5915, 0.1598, 0.8818], ["O", 0.5542, 0.4984, 0.0852], ["Ga", 0.495, 0.4035, 0.5813], ["Al", 0.7041, 0.7954, 0.3779], ["Al", 0.5401, 0.7239, 0.1944], ["O", 0.0094, 0.2701, 0.7328], ["Al", 0.1834, 0.8763, 0.3965], ["Al", 0.2417, 0.3872, 0.4551], ["N", 0.9637, 0.8646, 0.9029], ["Al", 0.088, 0.953, 0.9836], ["O", 0.9374, 0.4398, 0.3546], ["O", 0.1543, 0.0049, 0.3039], ["O", 0.8143, 0.0785, 0.0249], ["O", 0.4024, 0.113, 0.3199], ["O", 0.585, 0.8519, 0.2866], ["Ga", 0.3478, 0.6588, 0.6258], ["O", 0.968, 0.5988, 0.7356], ["O", 0.4189, 0.2497, 0.7592], ["Ga", 0.9535, 0.6888, 0.8783], ["O", 0.3388, 0.1067, 0.9293], ["O", 0.0796, 0.6249, 0.2825], ["Al", 0.149, 0.0322, 0.6101], ["O", 0.2105, 0.4509, 0.741], ["O", 0.0485, 0.584, 0.9765], ["O", 0.9139, 0.7407, 0.1097], ["N", 0.3799, 0.2939, 0.5072], ["O", 0.7499, 0.9284, 0.4612], ["Al", 0.369, 0.9641, 0.0009], ["Al", 0.4624, 0.4752, 0.2024], ["N", 0.6267, 0.1231, 0.3243], ["N", 0.3747, 0.9442, 0.158], ["Al", 0.9747, 0.6663, 0.3859], ["Al", 0.6984, 0.4376, 0.041], ["Al", 0.8088, 0.6532, 0.1729], ["Ga", 0.6226, 0.2166, 0.1928], ["Al", 0.9693, 0.1906, 0.8554], ["Al", 0.5059, 0.8083, 0.8052], ["Al", 0.3806, 0.6621, 0.3871], ["O", 0.7261, 0.6039, 0.678], ["O", 0.2475, 0.9413, 0.5237], ["O", 0.6211, 0.3242, 0.6819], ["N", 0.8785, 0.8404, 0.6339], ["O", 0.773, 0.1496, 0.5374], ["Al", 0.6835, 0.5681, 0.8147], ["O", 0.7171, 0.2879, 0.0949], ["O", 0.8138, 0.5065, 0.116], ["Al", 0.2121, 0.1891, 0.9861], ["Al", 0.9306, 0.9279, 0.4916], ["O", 0.0667, 0.4548, 0.1476], ["N", 0.5854, 0.8383, 0.6753], ["O", 0.4265, 0.0419, 0.6666], ["O", 0.4251, 0.7109, 0.0933], ["Al", 0.1999, 0.4978, 0.2613], ["Al", 0.463, 0.577, 0.9726], ["O", 0.3088, 0.583, 0.9335], ["Al", 0.1993, 0.6955, 0.9607], ["Al", 0.5636, 0.3183, 0.8239], ["N", 0.5631, 0.6732, 0.888], ["O", 0.0369, 0.8181, 0.4283], ["O", 0.3144, 0.4999, 0.1704], ["O", 0.939, 0.5986, 0.5151], ["Al", 0.0176, 0.3493, 0.2575], ["O", 0.4929, 0.9435, 0.8999], ["Al", 0.6583, 0.0514, 0.9816], ["O", 0.1093, 0.3855, 0.5438], ["Al", 0.125, 0.5922, 0.7081], ["Al", 0.7175, 0.8658, 0.6006], ["N", 0.4367, 0.7445, 0.5097], ["Al", 0.5155, 0.0083, 0.2413], ["Al", 0.0569, 0.4135, 0.9992], ["O", 0.6932, 0.7201, 0.5026], ["O", 0.6833, 0.4249, 0.8884], ["Al", 0.6829, 0.7397, 0.9747], ["O", 0.1437, 0.7029, 0.8185], ["Al", 0.0453, 0.6381, 0.1303], ["Al", 0.9052, 0.1754, 0.6375], ["O", 0.1907, 0.6415, 0.591], ["Al", 0.8677, 0.2201, 0.0812], ["N", 0.8746, 0.0928, 0.766], ["Al", 0.4185, 0.8856, 0.6058], ["O", 0.2945, 0.5265, 0.3966], ["O", 0.6717, 0.713, 0.1207], ["O", 0.1737, 0.7219, 0.1073], ["O", 0.5035, 0.3286, 0.252], ["Al", 0.2788, 0.0698, 0.2316], ["O", 0.6023, 0.343, 0.4641], ["O", 0.0854, 0.1031, 0.9295], ["Al", 0.5809, 0.6752, 0.595], ["O", 0.8265, 0.7071, 0.3169], ["O", 0.7193, 0.8921, 0.984], ["O", 0.105, 0.9466, 0.7233], ["N", 0.1867, 0.3411, 0.9377], ["Al", 0.9573, 0.4326, 0.4974], ["O", 0.0062, 0.9618, 0.1131], ["O", 0.1672, 0.3533, 0.3238], ["N", 0.4858, 0.5541, 0.6513], ["Al", 0.8643, 0.6638, 0.6339], ["O", 0.0031, 0.0637, 0.5532], ["O", 0.2138, 0.1532, 0.1262], ["Al", 0.4526, 0.0976, 0.824], ["O", 0.5, 0.6118, 0.2918], ["Ga", 0.2213, 0.8513, 0.7953], ["O", 0.9361, 0.3044, 0.971], ["Al", 0.7134, 0.3023, 0.5643], ["O", 0.863, 0.3469, 0.5764], ["Al", 0.9419, 0.9378, 0.7587], ["Al", 0.3025, 0.7929, 0.1636], ["N", 0.2356, 0.8727, 0.9565], ["O", 0.456, 0.4222, 0.8942], ["N", 0.9555, 0.209, 0.2085], ["N", 0.3598, 0.8033, 0.7283]]}, "run_times": ["r²SCAN and HSE06 on the channel's crystal in our DFT code (4 atoms): 11 s on 16 vCPUs (Intel Xeon).", "melt, quench and vibrations of the glass with PET-MAD, 6 runs (123 atoms): 2,858 to 3,251 s each on 4 vCPUs (AMD EPYC).", "r²SCAN relaxation of the glass in our DFT code, 6 runs (123 atoms): 129 to 983 s each on 16 vCPUs (Intel Xeon).", "levels of the glass in our DFT code, once with HSE06 and twice with dielectric-dependent PBE0, 6 runs (123 atoms): 217 to 362 s each on 16 vCPUs (Intel Xeon).", "melt and quench of the insulator on the channel with PET-MAD, 10 runs (311 atoms): 717 to 1,972 s each on 16 vCPUs (AMD EPYC, Intel Xeon).", "r²SCAN relaxation of the stack in our DFT code, 10 runs (401 atoms): 360 to 924 s each on 16 vCPUs (Intel Xeon)."]}